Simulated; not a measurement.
{"material": "amorphous SiO₂/largely crystalline HfO₂ with an oxide layer of 50% Nb and 50% Tb", "family": "dipole layers between amorphous silica and largely crystalline hafnia", "design": {"dopant": "Nb", "codopant": "Tb", "share": 50}, "added_cations_1e14_per_cm2": {"Nb": 3.63, "Tb": 3.63}, "method": "Learned potentials made this structure. NEP89 quenched the two films, and PET-MAD relaxed them, and then, with every mass set to 25 u, melted the middle of the stack at 5000 K, held it at 3200 K for 4.5 ps, cooled it to 1400 K in 9 ps and then to 100 K, and relaxed it. r²SCAN in our DFT code at 500 eV (PAW, Γ point, dipole correction) then relaxed it for up to 12 steps, towards 0.12 eV/Å. Atoms tagged 0 stayed where the potentials put them, and those tagged 2 moved as one body. The undoped stacks' and crystalline oxides' values were calculated beforehand in our DFT code, with the same PAW files. A threshold shift is the vacuum step of a blank, which is the same stack with a layer of HfO₂, less this stack's. The learned potential is poor for open 4f shells, so it melted Y in place of Tb, and only the DFT relaxation tells the two apart. There Tb is trivalent, with its 4f electrons held in the core, so their levels are left out of the gap.", "check_against_measurements": "This method missed its check: for six elements, differences between mean shifts were 0.32 V off, where 0.25 was allowed and predicting no change gives 0.44. That supports a large change's direction, and not its size. The other quantities are unchecked. No measured shift was compared for Nb. No measured shift was compared for Tb.", "limits": "There is no silicon channel, gate metal or fixed charge, and the layer was put at the interface by hand. The potentials have no explicit long-range electrostatics. PET-MAD's energies favour large dipoles more than r²SCAN's do, so it probably exaggerates differences between layers. The slab's free faces can set its gap. The melt's height is fixed by an assumed volume for each oxide, which the added thickness mostly repeats.", "note": "This is one small glass. Its step scatters from glass to glass by 0.6 to 1.2 V, depending on the layer, so only the mean of many is a prediction. A state's shares are as our DFT code divides it among the atoms, and another division would give other shares.", "caution": "Some of these results are doubtful; see the notes after them.", "zero_of_the_shifts": "The blank only adds HfO₂ to HfO₂, which should shift nothing, yet its vacuum step lies 0.26 ± 0.05 V from that of the stack with no layer, for an unknown cause. So the zero of these shifts is unsure by about that much, and those from the blank were mostly more negative than the measured ones. This layer's mean shift is negative from the blank and positive from the stack with no layer, so the calculation doesn't show which way it moves a threshold.", "threshold_shift_of_all_cells_V": {"mean": -0.138, "standard_error": 0.072, "cells": 128, "mean_from_the_stack_with_no_layer": 0.127}, "r2SCAN": {"vacuum_step_hafnia_less_silica_eV": -1.275, "slab_gap_eV": 3.317, "highest_filled_state_shares": {"O": 0.95, "Si": 0.0, "Hf": 0.04, "Nb": 0.0, "Tb": 0.01}, "lowest_empty_state_shares": {"O": 0.33, "Si": 0.01, "Hf": 0.01, "Nb": 0.64, "Tb": 0.01}, "threshold_shift_V": -0.318, "largest_force_left_eV_per_angstrom": 0.169, "dopants": {"Nb": {"effective_coordination_number": 4.73, "oxygen_bond_angstrom": 1.917, "share_of_its_oxygens_on_Si": 0.28, "share_of_its_oxygens_on_Hf": 0.5}, "Tb": {"effective_coordination_number": 5.25, "oxygen_bond_angstrom": 2.276, "share_of_its_oxygens_on_Si": 0.45, "share_of_its_oxygens_on_Hf": 0.4}}, "Si_O_Si_bridges": 43, "oxygens_on_one_Si": 10, "O_O_bonds": 0}, "structure_from_the_learned_potentials": {"cell_angstrom": [10.5, 10.5, 29.0], "elements": "O O O Si O Si O Si O O O Si Si O Si O Si O O Si O O O Si Si O O O Si Si O Si O Si O Si O Si O Si O O Si O Si O O O O Si O O O O O O O O O O Si O Si O Si O O O O O Si O O O O O Hf O Hf Hf Hf Hf O O O O Hf O O Hf O O Hf O O Hf O O Hf O O O Hf O O O O Hf O Hf Hf O O O Hf O Hf O Hf O Hf O O Hf O O O O O O O O O O Hf Hf O Hf O Hf O O Hf O Nb Nb Tb O Tb O Tb O O O O Nb O O O O O Nb O O O O O Tb", "tags": "000101100101110000010110110111000110101010011011010010101100001101010001111121112211212122222212221121112121221222111212111222212112112122122112111111111111111111111111", "positions_angstrom": [[5.747, 2.725, 7.359], [1.735, 3.892, 5.391], [0.318, 4.396, 7.537], [6.175, 3.168, 8.869], [6.294, 5.914, 7.219], [3.454, 3.991, 10.285], [3.25, 2.755, 11.314], [0.259, 4.372, 5.91], [9.318, 0.576, 5.129], [4.618, 5.334, 13.209], [5.131, 6.697, 5.123], [5.947, 0.768, 13.942], [0.855, 4.895, 8.97], [0.712, 1.946, 11.792], [8.843, 1.992, 5.789], [10.344, 5.91, 5.506], [7.461, 5.685, 8.321], [9.013, 8.357, 5.769], [1.593, 8.544, 7.493], [4.223, 6.451, 12.034], [6.5, 4.325, 5.168], [5.551, 8.751, 9.612], [9.902, 10.036, 11.865], [5.953, 2.95, 5.77], [1.433, 8.006, 9.021], [5.723, 7.114, 11.688], [3.918, 0.04, 8.356], [1.373, 6.42, 8.886], [9.609, 8.558, 11.195], [4.17, 8.93, 8.737], [9.634, 3.344, 5.299], [9.035, 6.769, 5.971], [1.346, 0.962, 8.161], [2.248, 2.073, 12.464], [7.163, 4.018, 12.103], [6.416, 5.857, 5.59], [0.134, 8.497, 9.887], [2.049, 9.017, 6.01], [6.663, 2.173, 10.075], [10.226, 0.905, 8.192], [7.115, 6.481, 9.66], [4.352, 7.884, 7.462], [3.193, 3.701, 6.119], [2.161, 4.008, 9.336], [6.586, 7.797, 10.437], [0.735, 9.336, 5.153], [2.887, 8.47, 9.651], [3.564, 5.5, 10.913], [9.304, 1.963, 7.358], [7.103, 2.423, 11.624], [8.743, 6.346, 7.544], [9.842, 10.011, 7.465], [5.958, 5.647, 19.995], [4.4, 3.028, 5.206], [6.05, 1.654, 12.592], [3.531, 5.275, 6.6], [4.848, 3.865, 9.466], [2.832, 9.545, 16.041], [7.236, 1.981, 5.454], [2.794, 10.474, 6.118], [9.833, 9.723, 5.865], [7.792, 6.409, 5.016], [9.931, 1.075, 11.325], [8.644, 1.948, 11.862], [3.943, 6.858, 6.226], [9.776, 1.008, 9.722], [7.516, 4.09, 8.638], [7.96, 8.572, 10.853], [2.828, 7.73, 5.412], [3.059, 2.506, 7.241], [2.815, 0.906, 7.47], [5.192, 9.776, 13.804], [7.091, 2.116, 18.277], [1.834, 1.881, 17.055], [0.445, 5.443, 13.772], [9.442, 5.989, 16.225], [0.479, 5.601, 23.554], [4.07, 0.084, 18.238], [10.248, 5.459, 17.978], [0.428, 1.98, 19.857], [2.23, 8.265, 22.449], [7.478, 5.601, 23.554], [7.415, 0.109, 14.257], [3.948, 7.703, 18.08], [7.48, 6.854, 21.971], [6.13, 9.307, 16.448], [9.228, 8.264, 22.452], [5.728, 0.273, 20.037], [7.477, 4.13, 22.166], [5.725, 3.014, 22.456], [0.478, 9.38, 22.167], [9.227, 4.453, 23.981], [7.48, 0.349, 23.56], [7.476, 1.603, 21.978], [2.671, 0.586, 12.913], [0.478, 0.348, 23.561], [5.733, 9.702, 23.982], [2.228, 4.451, 23.984], [2.55, 3.817, 17.845], [2.336, 2.729, 20.268], [7.481, 9.382, 22.163], [5.624, 8.134, 20.296], [7.069, 4.044, 19.413], [4.221, 2.617, 18.19], [5.723, 1.646, 23.933], [1.577, 5.348, 16.728], [2.226, 6.894, 23.922], [0.553, 8.94, 19.642], [5.728, 6.896, 23.924], [3.977, 5.601, 23.552], [5.655, 9.24, 18.495], [3.975, 4.128, 22.164], [9.226, 9.7, 23.985], [9.23, 1.644, 23.933], [4.156, 1.527, 19.889], [9.309, 8.109, 20.332], [7.515, 7.229, 19.757], [2.226, 1.641, 23.935], [2.11, 7.555, 16.842], [5.726, 4.456, 23.978], [5.596, 2.889, 16.722], [0.508, 3.662, 18.541], [3.462, 6.892, 15.547], [2.226, 3.011, 22.459], [0.478, 6.853, 21.969], [3.978, 6.854, 21.969], [2.231, 9.699, 23.98], [9.764, 0.31, 19.676], [9.231, 6.894, 23.926], [0.928, 7.816, 15.138], [2.316, 8.128, 20.343], [0.478, 1.601, 21.977], [3.221, 5.199, 19.051], [8.322, 5.806, 13.646], [9.226, 3.013, 22.458], [4.028, 6.724, 19.919], [3.975, 1.602, 21.977], [5.731, 8.265, 22.45], [8.586, 5.508, 19.189], [3.98, 0.348, 23.56], [3.983, 9.381, 22.166], [8.973, 2.765, 20.265], [7.707, 0.886, 19.803], [0.478, 4.128, 22.167], [6.824, 8.86, 14.852], [2.33, 0.18, 17.476], [5.282, 6.258, 16.674], [6.415, 4.515, 17.596], [9.648, 4.998, 12.045], [5.404, 1.581, 15.222], [2.576, 5.017, 14.558], [0.983, 9.294, 17.669], [10.222, 4.755, 10.087], [9.901, 7.309, 12.179], [7.569, 9.536, 18.967], [9.909, 6.834, 14.635], [5.683, 2.876, 20.396], [3.185, 7.474, 12.639], [6.631, 7.363, 17.991], [6.418, 4.118, 15.051], [6.203, 6.966, 14.69], [6.546, 5.199, 13.657], [2.202, 3.15, 13.649], [1.805, 0.353, 19.466], [8.601, 8.282, 14.787], [0.687, 7.075, 18.492], [3.968, 4.181, 16.275], [3.015, 9.23, 13.855]]}, "structure_after_r2SCAN": {"cell_angstrom": [10.5, 10.5, 29.0], "elements": "O O O Si O Si O Si O O O Si Si O Si O Si O O Si O O O Si Si O O O Si Si O Si O Si O Si O Si O Si O O Si O Si O O O O Si O O O O O O O O O O Si O Si O Si O O O O O Si O O O O O Hf O Hf Hf Hf Hf O O O O Hf O O Hf O O Hf O O Hf O O Hf O O O Hf O O O O Hf O Hf Hf O O O Hf O Hf O Hf O Hf O O Hf O O O O O O O O O O Hf Hf O Hf O Hf O O Hf O Nb Nb Tb O Tb O Tb O O O O Nb O O O O O Nb O O O O O Tb", "tags": "000101100101110000010110110111000110101010011011010010101100001101010001111121112211212122222212221121112121221222111212111222212112112122122112111111111111111111111111", "positions_angstrom": [[5.747, 2.725, 7.359], [1.735, 3.892, 5.391], [0.318, 4.396, 7.537], [6.196, 3.15, 8.845], [6.294, 5.914, 7.219], [3.475, 4.043, 10.212], [3.229, 2.845, 11.266], [0.259, 4.372, 5.91], [9.318, 0.576, 5.129], [4.736, 5.321, 13.042], [5.131, 6.697, 5.123], [5.973, 0.843, 13.831], [0.832, 4.91, 8.982], [0.649, 2.178, 11.821], [8.843, 1.992, 5.789], [10.344, 5.91, 5.506], [7.461, 5.685, 8.321], [9.013, 8.357, 5.769], [1.593, 8.544, 7.493], [4.291, 6.456, 11.925], [6.5, 4.325, 5.168], [5.615, 8.807, 9.555], [9.902, 10.2, 11.854], [5.953, 2.95, 5.77], [1.45, 8.031, 9.03], [5.75, 7.204, 11.617], [3.918, 0.04, 8.356], [1.29, 6.454, 8.907], [9.672, 8.71, 11.199], [4.2, 8.94, 8.725], [9.634, 3.344, 5.299], [9.035, 6.769, 5.971], [1.346, 0.962, 8.161], [2.273, 2.181, 12.447], [7.156, 4.06, 11.864], [6.416, 5.857, 5.59], [0.182, 8.611, 9.896], [2.049, 9.017, 6.01], [6.708, 2.097, 9.977], [10.226, 0.905, 8.192], [7.135, 6.53, 9.626], [4.352, 7.884, 7.462], [3.193, 3.701, 6.119], [2.181, 4.059, 9.268], [6.646, 7.855, 10.392], [0.735, 9.336, 5.153], [2.921, 8.463, 9.643], [3.642, 5.571, 10.75], [9.304, 1.963, 7.358], [7.08, 2.473, 11.51], [8.743, 6.346, 7.544], [9.842, 10.011, 7.465], [6.124, 5.847, 19.762], [4.4, 3.028, 5.206], [6.046, 1.72, 12.473], [3.531, 5.275, 6.6], [4.882, 3.835, 9.451], [2.937, 9.745, 15.826], [7.236, 1.981, 5.454], [2.794, 10.474, 6.118], [9.833, 9.723, 5.865], [7.792, 6.409, 5.016], [9.949, 1.196, 11.301], [8.669, 2.101, 11.821], [3.943, 6.858, 6.226], [9.799, 1.099, 9.714], [7.516, 4.09, 8.638], [8.03, 8.598, 10.866], [2.828, 7.73, 5.412], [3.059, 2.506, 7.241], [2.815, 0.906, 7.47], [5.26, 9.862, 13.59], [7.226, 2.377, 18.0], [1.996, 2.11, 16.857], [0.587, 5.454, 13.522], [9.605, 6.064, 15.854], [0.643, 5.839, 23.304], [4.262, 0.31, 17.996], [10.38, 5.659, 17.625], [0.592, 2.213, 19.59], [2.394, 8.504, 22.199], [7.642, 5.84, 23.304], [7.474, 0.243, 14.114], [4.082, 7.918, 17.847], [7.643, 7.092, 21.72], [6.141, 9.272, 16.158], [9.392, 8.503, 22.202], [5.916, 0.497, 19.83], [7.64, 4.368, 21.916], [5.889, 3.252, 22.206], [0.641, 9.618, 21.916], [9.391, 4.692, 23.731], [7.644, 0.588, 23.31], [7.64, 1.841, 21.728], [2.608, 0.658, 12.767], [0.642, 0.587, 23.31], [5.897, 9.94, 23.732], [2.392, 4.69, 23.734], [2.715, 4.048, 17.655], [2.5, 2.952, 20.0], [7.645, 9.621, 21.913], [5.817, 8.368, 20.046], [7.225, 4.259, 19.128], [4.386, 2.859, 17.975], [5.887, 1.884, 23.683], [1.764, 5.581, 16.519], [2.39, 7.132, 23.672], [0.678, 9.151, 19.389], [5.892, 7.135, 23.674], [4.141, 5.84, 23.302], [5.87, 9.479, 18.263], [4.139, 4.366, 21.914], [9.39, 9.939, 23.734], [9.394, 1.882, 23.683], [4.345, 1.744, 19.648], [9.41, 8.37, 20.074], [7.685, 7.34, 19.545], [2.39, 1.88, 23.685], [2.241, 7.78, 16.644], [5.89, 4.694, 23.728], [5.738, 3.115, 16.486], [0.655, 3.895, 18.277], [3.616, 7.168, 15.325], [2.39, 3.249, 22.209], [0.642, 7.091, 21.719], [4.142, 7.092, 21.719], [2.395, 9.938, 23.73], [9.94, 0.543, 19.438], [9.394, 7.133, 23.676], [1.104, 7.905, 14.859], [2.462, 8.348, 20.085], [0.642, 1.84, 21.727], [3.361, 5.439, 18.863], [8.512, 5.793, 13.247], [9.39, 3.252, 22.208], [4.171, 6.979, 19.679], [4.139, 1.841, 21.727], [5.895, 8.504, 22.2], [8.753, 5.691, 18.914], [4.144, 0.587, 23.31], [4.147, 9.62, 21.916], [9.134, 2.996, 19.999], [7.87, 1.148, 19.53], [0.642, 4.367, 21.917], [6.972, 8.94, 14.606], [2.503, 0.412, 17.266], [5.435, 6.533, 16.457], [6.554, 4.76, 17.33], [9.807, 4.286, 12.138], [5.442, 1.672, 15.097], [2.719, 5.251, 14.364], [1.142, 9.514, 17.44], [10.258, 4.716, 10.16], [10.108, 7.679, 12.33], [7.75, 9.963, 18.483], [10.105, 6.96, 14.222], [5.863, 3.092, 20.149], [3.185, 7.368, 12.586], [6.826, 7.594, 17.81], [6.68, 4.159, 14.79], [6.372, 7.016, 14.407], [6.707, 5.298, 13.436], [2.239, 3.254, 13.615], [1.974, 0.567, 19.221], [8.709, 8.362, 14.659], [0.749, 7.299, 18.215], [4.135, 4.429, 16.056], [3.078, 9.254, 13.692]]}, "notes_on_the_results": {"known_limit": "Where our DFT code holds a lanthanide's 4f shell in the core, it uses pslibrary's PAW files with an added f projector. That projector was set by agreement with VASP, so a repeat in VASP isn't wholly independent. "}, "run_times": ["melt and quench of 2 cells with the learned potential PET-MAD, 64 runs (168 atoms): 2,110 to 5,756 s each on 4 vCPUs (AMD EPYC, Intel Xeon).", "r²SCAN relaxation in our DFT code, 128 runs (168 atoms): 141 to 1,227 s each on 16 vCPUs (AMD EPYC, Intel Xeon).", "HSE06 single point in our DFT code, 4 runs (168 atoms): 643 to 1,823 s each on 16 vCPUs (AMD EPYC, Intel Xeon)."]}